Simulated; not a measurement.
{"material": "amorphous Si₅₉Sr₂₄B₁₇ oxynitride with 54% N", "nominal_atomic_percent": {"B": 7.33, "N": 30.71, "O": 26.16, "Si": 25.44, "Sr": 10.35}, "how_its_cells_were_made": "The learned potential PET-MAD-S 1.6 cooled 6 melts of about 102 atoms (starting temperature 3800 to 4400 K) at 100 to 120 K/ps, with its pressure corrected to DFT's, to 45% of their starting temperature, and then to 300 K in a few ps. VASP, in r²SCAN+rVV10 without spin, then relaxed each glass's atoms and volume at 0 K. Springs kept the hot anions from pairing. So fast a quench leaves more disorder than a real glass has, and the composition may really crystallise or unmix.", "caution": "Some of these results are doubtful; see the notes after them.", "cell": "Number 6 of 6. One cell's values scatter about the glass's.", "atoms_in_the_cell": {"B": 8, "N": 30, "O": 27, "Si": 25, "Sr": 10}, "structure": {"method": "A learned potential's quench, last relaxed in r²SCAN+rVV10 by our DFT code.", "cubic_cell_side_angstrom": 11.135, "positions_angstrom": {"B": [[4.5, 11.13, 5.67], [0.57, 0.1, 10.17], [8.1, 1.06, 1.73], [0.63, 1.26, 5.86], [3.99, 6.04, 8.37], [4.2, 3.72, 7.75], [3.11, 1.61, 6.9], [4.16, 8.39, 10.94]], "N": [[7.95, 5.44, 4.99], [7.59, 8.5, 1.95], [3.82, 3.01, 4.52], [5.13, 9.47, 2.73], [1.03, 10.7, 0.26], [4.75, 7.21, 10.84], [11.09, 10.67, 8.99], [8.19, 0.46, 5.56], [2.01, 1.62, 5.88], [8.84, 1.56, 8.87], [1.51, 3.1, 0.79], [0.73, 4.24, 9.43], [4.01, 3.58, 1.71], [0.4, 1.55, 9.87], [4.14, 0.65, 6.88], [3.07, 8.39, 4.48], [7.66, 9.16, 4.35], [9.57, 7.3, 2.93], [11.05, 0.69, 4.75], [5.32, 3.79, 6.91], [3.68, 0.01, 4.46], [7.36, 1.17, 2.82], [8.78, 0.92, 0.61], [10.81, 1.47, 6.97], [5.67, 4.46, 3.91], [7.4, 10.47, 9.73], [7.33, 7.63, 9.41], [3.63, 9.6, 11.01], [9.53, 8.5, 8.83], [1.01, 8.67, 7.21]], "O": [[0.66, 6.76, 10.41], [2.13, 1.78, 2.97], [10.51, 4.9, 4.12], [3.41, 0.94, 0.89], [10.0, 10.04, 6.63], [9.53, 5.76, 9.33], [6.02, 7.08, 3.79], [2.44, 9.97, 2.35], [2.9, 6.77, 8.36], [1.92, 6.33, 5.72], [7.49, 5.66, 2.17], [5.27, 6.61, 8.24], [3.9, 4.67, 8.74], [8.84, 2.85, 4.28], [7.43, 9.39, 7.19], [6.59, 1.72, 10.4], [10.7, 7.27, 5.41], [3.22, 5.61, 3.47], [5.68, 10.36, 5.69], [6.54, 5.21, 10.14], [6.39, 2.16, 5.2], [0.25, 6.09, 7.71], [9.13, 7.06, 0.3], [1.03, 6.95, 3.31], [3.17, 2.75, 7.71], [10.08, 9.9, 2.84], [9.63, 4.09, 6.53]], "Si": [[9.86, 0.41, 5.95], [2.92, 1.57, 4.39], [0.07, 5.76, 9.31], [7.3, 10.08, 5.72], [5.97, 6.66, 9.78], [10.78, 9.37, 7.97], [8.36, 6.98, 1.74], [6.39, 8.57, 3.23], [8.01, 0.89, 10.16], [0.84, 3.0, 10.45], [4.09, 4.21, 3.27], [10.67, 6.51, 3.95], [8.93, 7.21, 9.79], [5.34, 3.4, 5.26], [9.18, 4.32, 5.01], [8.85, 8.93, 3.14], [2.61, 10.61, 0.79], [6.84, 5.67, 3.8], [0.74, 7.14, 6.61], [7.71, 1.67, 4.38], [7.87, 9.2, 8.78], [2.82, 2.39, 1.54], [3.68, 9.66, 3.49], [2.48, 6.85, 4.22], [10.42, 1.14, 8.6]], "Sr": [[0.18, 8.41, 0.96], [10.94, 1.06, 2.19], [0.73, 9.54, 4.64], [0.88, 3.87, 6.88], [5.91, 10.67, 0.68], [6.46, 3.61, 0.75], [2.75, 5.38, 10.98], [3.55, 8.8, 7.31], [6.45, 1.37, 7.78], [7.63, 5.14, 7.57]]}}, "density": {"method": "The volume that VASP's r²SCAN+rVV10 gave after the learned potential's quench.", "known_error": "It was 4% from the measured density (root mean square) in 45 oxide glasses and dense films.", "g_per_cm3": 3.03}, "thermal_conductivity": {"method": "Calculated by the harmonic theory of Allen and Feldman, in r²SCAN+rVV10 without spin, by our plane-wave PAW DFT code. That relaxed the cell's atoms again at its volume, to 0.003 eV/Å, and found its force constants by perturbation theory, at 500 eV and Γ. They were interpolated to 4×4×4 wavevectors, with the long-ranged forces of the Born charges. A mode's diffusivity sums its couplings to the others by the heat flux, and we gave that sum's delta function a Gaussian's standard deviation of 1.5 meV, which is four spacings of the lower half of the modes. The modes have Bose–Einstein statistics, and the structure is frozen at every temperature. Anharmonicity, the long free paths of sound waves, any electrons' heat and a film's interfaces are left out.", "known_error": "It usually reads low, and it failed its check on films. For about 55 bulk oxide glasses at room temperature, it gave a median 0.8 of the measured value, and 0.65 to 1.1 for eight in ten. About a quarter of those were measured as diffusivities, which we multiplied by our own heat capacities. For 19 oxide and nitride films the median was 0.8 too, but that range was 0.5 to 1.6, and it predicted the changes between one laboratory's films no better than assuming none. In–Zn and In–Ga–Zn oxides read 0.45 to 0.75, and no oxide of Hf or Zr could be checked. Other temperatures are nearly unchecked, and the cold values can be much lower still, as Si₃N₄'s was at 100 K.", "at_300_k_w_per_m_k": 0.765, "along_x_y_and_z_at_300_k_w_per_m_k": [0.739, 0.835, 0.72], "by_temperature_w_per_m_k": {"100 K": 0.348, "150 K": 0.5, "200 K": 0.614, "250 K": 0.7, "300 K": 0.765, "400 K": 0.853, "500 K": 0.908, "600 K": 0.943}}, "dielectric_response": {"method": "Perturbation theory in r²SCAN+rVV10 by our DFT code, on a shifted 2×2×2 mesh, with the ions' part from the harmonic modes at Γ. One soft mode can dominate that part in a cell.", "known_error": "These weren't themselves checked against measurements. In 356 oxide cells both constants were a median 2% above those of a method in VASP, whose static constant erred by about 25% against measured oxides. That one was 1.6 to 1.8 times too high for five of nine films with much La or Zr, and only 0.4 to 0.6 of the four highest measured constants, those of Nb₂O₅, SrTa₂O₆, LaLuO₃ and a bismuth borate.", "electronic_dielectric_constant": 3.09, "static_dielectric_constant": 8.48, "mean_born_charges_e": {"B": 1.83, "N": -2.2, "O": -1.91, "Si": 3.13, "Sr": 2.45}}, "notes_on_the_results": {"caution": ["In this cell, as last relaxed in r²SCAN+rVV10 by our DFT code, boron has only two neighbours within 2 Å at 2 of 8 sites. The learned potential's fast quench often leaves such atoms, which a real glass needn't have. In r²SCAN+rVV10, cells with them typically have a harmonic mode at 1,800 to 2,100 cm⁻¹, which cells without them lack."]}, "run_times": ["r²SCAN+rVV10 relaxation, perturbation theory with a field and Allen–Feldman sums in our DFT code (100 atoms): 435 s on 16 vCPUs (AMD EPYC)."]}